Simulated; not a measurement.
{"formula": "BaAg", "space_group": "Pnma", "property": "Raman spectrum", "method": {"name": "harmonic modes at Γ, from force constants by perturbation theory in r²SCAN", "program": "The DFT code, with our own scripts for the modes and their symmetries", "known_error": "In our tests on 8 metals, half of 23 measured Raman lines were met within 2.1%, but three were 13 to 15% off."}, "notes": ["The lines' areas aren't calculated.", "The k-points can move a metal's low modes far: in our tests a denser mesh raised one by half in one metal, and made a large imaginary one real in another."], "caution": "Some of these results are doubtful; see the notes after them.", "values": {"lines_allowed_by_symmetry": 12, "strongest_line_cm-1": null, "strongest_line_percent_of_area": null, "strongest_line_efficiency_1e-9_per_cm_per_sr": null, "total_efficiency_1e-9_per_cm_per_sr": null, "lines": [{"frequency_cm-1": 43, "symmetry": "Ag", "kinetic_energy_and_motion": "Ba 83%, Ag 17%"}, {"frequency_cm-1": 50, "symmetry": "B3g", "kinetic_energy_and_motion": "Ba 100%"}, {"frequency_cm-1": 62, "symmetry": "B2g", "kinetic_energy_and_motion": "Ag 73%, Ba 27%"}, {"frequency_cm-1": 63, "symmetry": "B1g", "kinetic_energy_and_motion": "Ba 75%, Ag 25%"}, {"frequency_cm-1": 69, "symmetry": "Ag", "kinetic_energy_and_motion": "Ba 94%"}, {"frequency_cm-1": 72, "symmetry": "Ag", "kinetic_energy_and_motion": "Ag 97%"}, {"frequency_cm-1": 74, "symmetry": "B2g", "kinetic_energy_and_motion": "Ag 89%"}, {"frequency_cm-1": 77, "symmetry": "Ag", "kinetic_energy_and_motion": "Ag 80%, Ba 20%"}, {"frequency_cm-1": 83, "symmetry": "B2g", "kinetic_energy_and_motion": "Ba 87%"}, {"frequency_cm-1": 88, "symmetry": "B3g", "kinetic_energy_and_motion": "Ag 100%"}, {"frequency_cm-1": 94, "symmetry": "B1g", "kinetic_energy_and_motion": "Ag 75%, Ba 25%"}, {"frequency_cm-1": 94, "symmetry": "B2g", "kinetic_energy_and_motion": "Ba 74%, Ag 26%"}], "optical_modes_by_where_symmetry_allows_them": {"Raman": "4Ag + 2B1g + 4B2g + 2B3g", "infrared": "3B1u + B2u + 3B3u", "neither Raman nor infrared": "2Au"}}, "structure": {"cell": {"a": 8.749, "b": 4.976, "c": 6.641}, "sites": [["Ba", "4c", 0.1813, 0.25, 0.1308], ["Ag", "4c", 0.033, 0.25, 0.6129]], "relaxed_in": "r²SCAN", "starting_structure": "a measured one from the Crystallography Open Database"}, "ground_state": {"method": "r²SCAN", "program": "dft", "energy_above_hull_meV_per_atom": 0, "magnetic_order": "none"}, "notes_on_the_results": {"notes": ["In r²SCAN the crystal has no gap, so any laser would be in resonance.", "A separate calculation of its harmonic spectrum, by frozen waves, found no imaginary mode at its own wavevectors."]}, "run_times": {"this_property": ["r²SCAN DFPT Γ-point phonons with their ground state (8 atoms, 280 k-points): 8.1 min on 16 vCPUs (AMD EPYC)."]}}